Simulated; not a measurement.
{"step": "SiCl2N(C(CH3)(NCH3))(CH3)* → SiClN(C(CH3)(NCH3))(CH3)* + Cl*", "face": "NiSi₂(111)", "about": "Part of a network of reactions for the thermal atomic layer deposition of NiSi2 on itself. The slab was cut from the crystal at rev-vdW-DF2's lattice (a = 5.437 Å), and is 10.9 Å thick, with its lowest 50% of atoms held and Si outermost. In rev-vdW-DF2 it had the lowest surface energy of 18 endings of 9 low-index faces that aren't polar, each in its smallest cell, at chemical potentials midway between those of the film's equilibria with its two neighbouring solids. In rev-vdW-DF2's tests of this slab with Cl, CO and an adatom, a finer k-mesh than the energies' moved an energy of adsorption by up to 0.02 eV (2.5%), a wider cell (where the site was the same) by 0.009 eV (1.1%), and more held layers by 0.01 eV (1.2%), where the percentages are of those energies' mean size.", "method": "Plane-wave PAW DFT in our DFT code. rev-vdW-DF2 made the structures and vibrations, from starts that learned potentials proposed, and r²SCAN+rVV10, optB88-vdW and RPBE are single points on those structures. optB88-vdW is close kin to rev-vdW-DF2, so their agreement shows little, and RPBE has no dispersion, so it binds large fragments too weakly. A star marks what is adsorbed. Each fragment is alone in its cell on a clean face, where a film that grows is crowded and rough. Energies are electronic, with no zero-point energy unless they say so. The slab is Ni36Si72, with its lowest 54 atoms held, in a cell of 1.15 nm² by 27.5 Å, with a dipole correction. Its k-mesh is 2×2 shifted for structures and 3×3 shifted for energies, which are extrapolated from a Gaussian smearing of 0.2 eV. Each energy had a search for lower electronic states. rev-vdW-DF2's also tested for a magnet, and the other methods have spin only where it found one. Wavenumbers are with the slab held still, so by the reduced mass the stretch of a bond to one of its atoms is too low, by up to about half where that atom is much the lighter. Reactants and products are each at their lowest found, and apart, from runs that aren't among those timed here. Atoms count as bonded within 1.22 times the sum of their covalent radii plus 0.1 Å, and hollows of different stacking aren't told apart.", "search": "The learned potential PET-MAD began 18 scans and 40 guesses with the bonds half made, and refined the lowest, which it also tried at 24 other places. Another learned potential climbed from 32 copies of the lowest tops. DFT tried 1 of the lowest paths, and a lower one may exist. Moves between sites and conformers are taken to be faster than the step. One calculator jumped between all these structures, which is the likely cause of any warning on its trajectory's energy.", "known_errors": ["Against 15 barriers of small molecules on Ru, Rh, Ir and NiAl, derived from measurements (three are those of functionals that match molecular beams, one of them RPBE), the mean absolute error was 0.41 eV (46% of the mean size) in rev-vdW-DF2, 0.50 (55%) in r²SCAN+rVV10, 0.35 (39%) in optB88-vdW and 0.16 (18%) in RPBE. On average rev-vdW-DF2 put the 7 from the gas 0.56 eV (77%) too low, the 5 splittings on the surface 0.29 eV (31%) too low and the 3 recombinations 0.28 eV (22%) too high. In rev-vdW-DF2, 29 differences between them of over 0.2 eV (0.87 on average) were 58% off, and 86% had the right sign. So rev-vdW-DF2 missed our pass mark (0.2 eV and 25%, with differences under 50% off and 85% right in sign). RPBE met it. Trends between faces are barely tested. No measured case had a halogen, a precursor or a large ligand, or was on Mo or a silicide.", "A random 162 steps were searched again on PET-MAD alone, about three times as hard and from another seed. In rev-vdW-DF2 its top was over 0.1 eV lower (about 14% of a typical barrier) in 24, and that much higher in 11. Only 10 of the lower ones were converged saddles that lead to the products, and those were at most 0.5 eV lower.", "As a test of the program alone, VASP made r²SCAN+rVV10 single points on the same structures for 1099 steps of smaller fragments without spin. Its barriers differed from our DFT code's by a mean 0.004 eV (0.6% of their mean size), and by at most 0.03."], "outcome": "The top is a saddle that was converged on DFT's forces, with a negative curvature along its mode. DFT relaxations from its two sides gave the structures before and after it. Those could stop at 0.05 eV/Å, so either may be a shelf and no true minimum.", "top_above_the_reactants_eV": {"rev-vdW-DF2": 0.27, "r²SCAN+rVV10": 0.33, "optB88-vdW": 0.36, "RPBE": 0.49, "range": "0.22 eV, 61% of their mean size (0.09 eV without RPBE)"}, "reaction_energy_eV": {"rev-vdW-DF2": -0.24, "r²SCAN+rVV10": -0.29, "optB88-vdW": -0.17, "RPBE": -0.22, "range": "0.12 eV, 52% of their mean size (0.12 eV without RPBE)", "signs": "agree"}, "rates": {"about": "By transition-state theory, at kT/h over the highest in free energy of the top and the two sides, with no tunnelling, diffusion or count of equivalent paths. Where two fragments meet, a constant is per site, and is to be multiplied by both coverages. The adsorbate's atoms vibrate harmonically on a rigid slab, with imaginary modes and those under 50 cm⁻¹ raised to that, which understates the entropy of what is loosely bound.", "°C": [200, 300, 400], "forward": {"rev-vdW-DF2_zero_point_change_to_the_top_eV": -0.01, "rev-vdW-DF2_prefactor_over_the_top_at_300_°C_per_s": "2.2e+12", "log10_rate_constant_per_s": {"rev-vdW-DF2": [9.5, 10.0, 10.4], "r²SCAN+rVV10": [8.8, 9.5, 9.9], "optB88-vdW": [8.6, 9.3, 9.8], "RPBE": [7.2, 8.1, 8.8], "range": [2.3, 1.9, 1.6], "range_without_RPBE": [0.9, 0.7, 0.6]}}, "backward": {"rev-vdW-DF2_zero_point_change_to_the_top_eV": 0.0, "rev-vdW-DF2_prefactor_over_the_top_at_300_°C_per_s": "6.4e+11", "log10_rate_constant_per_s": {"rev-vdW-DF2": [6.3, 7.3, 8.0], "r²SCAN+rVV10": [5.2, 6.3, 7.1], "optB88-vdW": [6.1, 7.1, 7.8], "RPBE": [4.2, 5.6, 6.5], "range": [2.1, 1.7, 1.5], "range_without_RPBE": [1.1, 1.0, 0.9]}}}, "in_rev-vdW-DF2": {"apart": {"SiCl2N(C(CH3)(NCH3))(CH3)*": "N to 1 Si; Si to 1 Si", "SiClN(C(CH3)(NCH3))(CH3)*": "N to 1 Si; Si to 1 Ni and 1 Si", "Cl*": "Cl to 1 Si"}, "along_the_path": {"before": {"eV_against_the_top_on_the_structures_mesh": -0.25, "parting_Si16–Cl17_Å": 2.14, "bonded": "N to 1 Si; Si to 1 Ni and 2 Si"}, "top": {"eV_against_the_top_on_the_structures_mesh": 0.0, "parting_Si16–Cl17_Å": 2.5, "bonded": "N to 1 Si; Si to 1 Ni and 1 Si; Cl to 1 Si"}, "after": {"eV_against_the_top_on_the_structures_mesh": -0.36, "parting_Si16–Cl17_Å": 3.65, "bonded": "N to 1 Si; Si to 1 Ni and 1 Si; Cl to 1 Si"}}, "at_the_top": {"bonds_to_the_slab_Å": {"N5–Si(s)": [1.87], "Si16–Ni(s)": [2.27], "Si16–Si(s)": [2.35], "Cl17–Si(s)": [2.5]}, "own_bonds_Å": {"C1–N5": 1.47, "N5–C6": 1.34, "C6–C7": 1.5, "C6–N11": 1.34, "N11–C12": 1.47, "N11–Si16": 1.81, "Si16–Cl17": 2.5, "Si16–Cl18": 2.12}, "bader_charge_e": -0.51, "bader_charges_e": {"C1": 0.3, "N5": -1.38, "C6": 1.03, "C7": 0.01, "N11": -1.42, "C12": 0.31, "Si16": 1.68, "Cl17": -0.63, "Cl18": -0.73}, "work_function_eV": {"clean": 4.74, "with_it": 3.72}, "d_band_centre_of_the_bonded_atoms_when_clean_eV": -2.67, "largest_move_of_a_slab_atom_Å": 0.15, "wavenumbers_cm-1": "90i 53 60 69 100 114 128 145 148 168 185 197 209 222 251 267 285 336 368 416 459 476 527 556 670 844 966 998 1026 1088 1095 1114 1129 1162 1348 1369 1384 1410 1414 1429 1439 1441 1448 1461 1512 2910 2941 2952 2999 3004 3011 3029 3067 3076", "structure_Å": "C1 0.00 0.00 2.53; H2 0.04 -0.06 3.63; H3 -0.46 0.96 2.23; H4 1.03 -0.02 2.15; N5 -0.71 -1.16 1.98; C6 -1.66 -1.71 2.74; C7 -2.41 -0.89 3.75; H8 -2.16 -1.18 4.78; H9 -2.20 0.18 3.62; H10 -3.49 -1.04 3.62; N11 -1.99 -3.00 2.59; C12 -3.18 -3.53 3.29; H13 -3.26 -4.60 3.08; H14 -3.09 -3.39 4.38; H15 -4.09 -3.04 2.91; Si16 -1.05 -4.16 1.56; Cl17 1.28 -3.72 2.37; Cl18 -0.97 -5.91 2.76; Si(s) -0.58 -1.43 0.13; Ni(s) -0.56 -3.66 -0.59; Si(s) -2.66 -4.85 -0.01; Si(s) 1.42 -4.73 0.09"}}, "run_times": ["a search for a fragment's poses with the learned potential PET-MAD (126 atoms): 1,291 s on 16 vCPUs (Intel Xeon).", "a search for a step's saddles with the learned potential PET-MAD (126 atoms): 2,206 s on 16 vCPUs (Intel Xeon).", "rev-vdW-DF2 search for a saddle and its ends in our DFT code, with the learned potential PET-MAD choosing the steps (126 atoms): 500 s on 16 vCPUs (Intel Xeon).", "rev-vdW-DF2 relaxation of a slab in our DFT code (108 atoms): 33 s on 16 vCPUs (AMD EPYC).", "rev-vdW-DF2 single point on a slab in our DFT code, with a search for lower electronic states, 3 runs (108 to 126 atoms): 26 to 305 s each on 16 vCPUs (AMD EPYC).", "r²SCAN+rVV10 single point on a slab in our DFT code, with a search for lower electronic states, 2 runs (108 to 126 atoms): 128 to 615 s each on 16 vCPUs (AMD EPYC, Intel Xeon).", "optB88-vdW single point on a slab in our DFT code, with a search for lower electronic states, 2 runs (108 to 126 atoms): 47 to 76 s each on 16 vCPUs (AMD EPYC).", "RPBE single point on a slab in our DFT code, with a search for lower electronic states, 2 runs (108 to 126 atoms): 44 to 45 s each on 16 vCPUs (AMD EPYC).", "searches for saddles and their ends with a learned potential, and not DFT (126 atoms): 8 s on one shared H100.", "rev-vdW-DF2 force constants of an adsorbate by finite differences in our DFT code, 3 runs (126 atoms): 608 to 1,405 s each on 16 vCPUs (AMD EPYC, Intel Xeon)."]}